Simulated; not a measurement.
{"formula": "Sr2Ir3PtAs4", "space_group": "P-4m2", "property": "Mössbauer parameters", "of": {"nucleus": "193Ir"}, "method": {"name": "r²SCAN", "program": "dft", "known_error": "These runs use the DFT code's usual PAW data, as the ground state did."}, "notes": ["The hyperfine field rests on the calculated magnetic order, leaves out its orbital and dipolar parts, which can be as large, and isn't given as a value. It has hardly been tested at this nucleus, and may be several times off.", "Spin–orbit coupling is left out, which can move the gradients at and beside Ir and Pt. In our tests it moved some heavy elements' by next to nothing, and Bi's in Bi₂Se₃ by over half.", "The gradients are those of the magnetic state, whose order, uneven filling of the orbitals or slight distortion can give a site a gradient or an asymmetry that the structure's symmetry forbids.", "The gradient at Ir depends on how its open d shell is filled, which spin–orbit coupling, left out here, can change. In our tests on four salts of Fe with nearly degenerate d orbitals, the splittings were mostly 1.6 to 3 times too large."], "caution": "The crystal's structure or ground state is in some doubt; see the notes after the results.", "structure": {"cell": {"a": 4.4, "c": 9.875}, "sites": [["Sr", "2g", 0, 0.5, 0.2572], ["Ir", "1a", 0, 0, 0], ["Ir", "2g", 0, 0.5, 0.6134], ["Pt", "1b", 0.5, 0.5, 0], ["As", "1c", 0.5, 0.5, 0.5], ["As", "1d", 0, 0, 0.5], ["As", "2g", 0, 0.5, 0.8634]], "relaxed_in": "r²SCAN", "starting_structure": "a calculated one from the Alexandria database"}, "values": {"sites": {"Ir1": {"isomer_shift_mm_per_s": -1.08, "quadrupole_splitting_mm_per_s": -1.21, "Vzz_1e21_V_per_m2": -7.83, "asymmetry": 0, "Vzz_axis": "along c", "contact_hyperfine_field_T": null}, "Ir2": {"isomer_shift_mm_per_s": 0.2, "quadrupole_splitting_mm_per_s": -0.52, "Vzz_1e21_V_per_m2": -3.33, "asymmetry": 0.13, "Vzz_axis": "along c (towards a neighbouring As)", "contact_hyperfine_field_T": null}}, "mean_isomer_shift_mm_per_s": -0.23}, "ground_state": {"method": "r²SCAN", "program": "dft", "energy_above_hull_meV_per_atom": 110, "magnetic_order": "antiferromagnetic", "kind_of_order_is_decided_in_this_method": false}, "notes_on_the_results": {"notes": ["The parameters are for atoms at rest. Velocities are for the γ ray of 73 keV. The splitting has the sign of eQVzz, for the ground level's tabulated quadrupole moment Q of +751 mb (Stone, IAEA, INDC(NDS)-0833, 2021). A site's number counts its element's sites in the structure's order.", "At Ir1 the calculation gives a contact hyperfine field of size 1.5 T.", "At Ir2 the calculation gives a contact hyperfine field of zero.", "By Löwdin's projections in the DFT code, Ir1's d orbitals hold 8.13 electrons, and dxy + dx²−y² − (dxz + dyz)/2 − dz² is −0.22, with z along the axis of Vzz; Ir2's d orbitals hold 8.10 electrons, and dxy + dx²−y² − (dxz + dyz)/2 − dz² is −0.18, with z along the axis of Vzz. These counts move charge from anions to cations, so they compare only between sites with like neighbours, and to about 0.03 electron. A positive imbalance makes Vzz more positive, but uneven p orbitals, which aren't counted, often outweigh it.", "The isomer shift is against Ir metal, from the density at the nucleus by a straight line that is fitted to the measured shifts of 7 sites. So few sites make the known error itself unsure, and five of them are complex ions, which we calculated in salts of our own choice.", "The remaining notes are on the crystal's structure and ground state.", "The magnetic order is undecided, since the lowest states are too close to rank with confidence. DFT often gives a metal weak moments that the real one lacks, so this one's may not be real.", "The moments vanish in a run with spin–orbit coupling, so the magnetic order that is given may exist only without it."]}, "run_times": {"this_property": ["r²SCAN single point with electric field gradients (20 atoms, 500 k-points, spin-polarised): 2.0 min on 16 vCPUs (Intel Xeon).", "r²SCAN single point with electric field gradients on a coarser k-mesh as a check (20 atoms, 256 k-points, spin-polarised): 5.9 min on 4 vCPUs (Intel Xeon).", "r²SCAN single point (20 atoms, 256 k-points, spin-polarised): 57 s on 16 vCPUs (AMD EPYC).", "Together these used 70 vCPU-minutes."]}}